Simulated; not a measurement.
{"formula": "Ba2ZrF8", "space_group": "Pnma", "property": "elastic stiffness", "method": {"name": "r²SCAN, from the stresses under strains of about 1% with the atoms relaxed, at 0 K", "program": "dft", "known_error": "In our tests of r²SCAN on semiconductors and insulators without moments, the bulk modulus was typically 6% from the measured one (167 crystals), and the shear modulus 4%, mostly too high (57)."}, "notes": ["The constants are the independent ones, in Voigt's notation, with x along a and y in the plane of a and b.", "The first three moduli are a polycrystal's, as Hill's means of Reuss's and Voigt's bounds, and they give the sound speeds and the Debye temperature. The hydrostatic bulk modulus is a single crystal's, in the limit of zero pressure. The minimum conductivity is Cahill's estimate of what vibrations alone would carry in the same solid fully disordered, at high temperature, and isn't the crystal's.", "An elastically stable crystal can still have unstable vibrations.", "The remaining notes are on the crystal's structure and ground state.", "The gap of a halide in r²SCAN is typically 25 to 35% too narrow, by our tests."], "structure": {"cell": {"a": 9.696, "b": 5.609, "c": 11.921}, "sites": [["Ba", "4c", 0.0547, 0.25, 0.1604], ["Ba", "4c", 0.1389, 0.25, 0.5585], ["Zr", "4c", 0.2574, 0.25, 0.8586], ["F", "4c", 0.3524, 0.25, 0.0254], ["F", "4c", 0.3649, 0.25, 0.692], ["F", "8d", 0.0923, 0.0115, 0.363], ["F", "8d", 0.1428, 0.0153, 0.9621], ["F", "8d", 0.1575, 0.0103, 0.7539]], "relaxed_in": "r²SCAN", "starting_structure": "a calculated one from the Materials Project"}, "values": {"bulk_modulus_GPa": 55.8, "shear_modulus_GPa": 27.5, "young_modulus_GPa": 70.9, "poisson_ratio": 0.29, "elastically_stable": true, "elastic_constants_GPa": {"C11": 66.2, "C12": 29.6, "C13": 36.2, "C22": 96.4, "C23": 55.1, "C33": 132, "C44": 32.9, "C55": 23.9, "C66": 25.6}, "density_g_per_cm3": 5.31, "hydrostatic_bulk_modulus_GPa": 52.1, "bulk_modulus_bounds_GPa": [52.1, 59.6], "shear_modulus_bounds_GPa": [26.9, 28.1], "universal_anisotropy_index": 0.36, "bulk_over_shear_modulus": 2.03, "young_moduli_along_x_y_z_GPa": [53.4, 69.7, 94.3], "linear_compressibilities_along_x_y_z_per_TPa": [11.4, 5.68, 2.06], "longitudinal_sound_speed_km_per_s": 4.18, "transverse_sound_speed_km_per_s": 2.28, "mean_sound_speed_km_per_s": 2.54, "debye_temperature_K": 308, "minimum_lattice_thermal_conductivity_W_per_m_K": 0.81}, "ground_state": {"method": "r²SCAN", "program": "dft", "energy_above_hull_meV_per_atom": 0, "magnetic_order": "none"}, "run_times": {"this_property": ["r²SCAN relaxation in a fixed cell for the elastic constants, 7 runs (44 atoms, 45 k-points): from 28 s (4 steps) to 50 s (5 steps) on 16 vCPUs, summing to 4.9 min."]}}